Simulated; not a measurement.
{"formula": "SrPbMnCl6", "space_group": "P-31c", "property": "effective masses", "method": {"name": "r²SCAN+U+rVV10 without spin–orbit coupling or phonons, as the bare bands' conductivity masses, averaged over each edge's carriers at 300 K", "program": "The DFT code and BoltzTraP2 26.3.1"}, "notes": ["A carrier's mass is the harmonic mean over directions.", "The distance to the next band is the least at one k-point, among the states within 0.1 eV of the edge.", "Spin–orbit coupling on its heavy atoms can change the masses markedly.", "The moments are held in their order, which a real crystal may have lost at 300 K. Another order, even of nearly the same energy, can halve or double a heavy mass.", "These masses can depend strongly on the U, and with the same U two codes differed by a quarter in one of our tests. Real carriers in such a crystal may hop as small polarons, which are left out.", "The remaining notes are on the crystal's structure and ground state.", "In our tests on five chlorides and bromides, the gap in r²SCAN with a U was up to 1.5 eV too narrow.", "With spin–orbit coupling a gap in r²SCAN+U+rVV10 is usually too narrow, so it needn't be nearer the real one than the gap without.", "r²SCAN+U+rVV10 can choose the wrong magnetic order, or give one to a crystal that really has none."], "caution": "Some of these results are doubtful; see the notes after them.", "structure": {"cell": {"a": 6.98, "c": 12.044}, "sites": [["Sr", "2c", "1/3", "2/3", 0.25], ["Pb", "2b", 0, 0, 0], ["Mn", "2d", "2/3", "1/3", 0.25], ["Cl", "12i", 0.0364, 0.368, 0.628]], "relaxed_in": "r²SCAN+U+rVV10 (U = 1.7 eV on Mn)", "starting_structure": "a calculated one from the Alexandria database"}, "values": {"electron_mass_mₑ": 1.1, "electron_masses_by_direction_mₑ": {"in the ab plane": 1.2, "along c": 0.94}, "electron_density_of_states_mass_mₑ": 1.6, "effective_density_of_conduction_states_at_300_K_per_cm3": 5e+19, "conduction_bottom_at": "H", "distance_to_the_next_conduction_band_of_its_spin_eV": 0.13, "hole_mass_mₑ": 3.2, "hole_masses_by_direction_mₑ": {"in the ab plane": 2.3, "along c": 15}, "hole_density_of_states_mass_mₑ": 4.2, "effective_density_of_valence_states_at_300_K_per_cm3": 2.1e+20, "valence_top_at": "H", "distance_to_the_next_valence_band_of_its_spin_eV": 0.23}, "ground_state": {"method": "r²SCAN+U+rVV10", "program": "dft", "energy_above_hull_meV_per_atom": 62, "magnetic_order": "antiferromagnetic"}, "notes_on_the_results": {"on_the_method": {"known_error": "We have no test on magnets or on bands as narrow as its holes', whose masses depend strongly on the functional and the U, and whose real carriers often hop as small polarons."}}, "run_times": {"this_property": ["r²SCAN+U+rVV10 single point with band energies, 5 runs (18 atoms, 75 k-points, spin-polarised): from 38 s (bands at 24 k-points) to 3.8 min (bands at 320 k-points) on 16 vCPUs (Intel Xeon), summing to 11 min.", "BoltzTraP2, band interpolation and Boltzmann transport (18 atoms, 14 bands, 177 irreducible k-points): 6 s on 4 vCPUs (Intel Xeon).", "Together these used 2.9 vCPU-hours."]}}